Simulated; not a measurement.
{"formula": "Tl3MgIn3Br8", "space_group": "R-3m", "property": "effective masses", "method": {"name": "r²SCAN+rVV10 without spin–orbit coupling or phonons, as the bare bands' conductivity masses, averaged over each edge's carriers at 300 K", "program": "The DFT code and BoltzTraP2 26.3.1", "known_error": "In our tests against HSE06 with spin–orbit coupling, r²SCAN's mean masses were 8% off for the electrons of 12 semiconductors and 13% off for the holes of nine, which were mostly too light."}, "notes": ["A carrier's mass is the harmonic mean over directions.", "The distance to the next band is the least at one k-point, among the states within 0.1 eV of the edge.", "Spin–orbit coupling on its heavy atoms can change the masses markedly.", "Spin–orbit coupling splits a degenerate valence top, and can make the holes' density-of-states mass lighter.", "The remaining notes are on the crystal's structure and ground state.", "Without spin–orbit coupling, the gap in r²SCAN+rVV10 of a halide of Tl or Pb is typically about 10% too narrow.", "With spin–orbit coupling a gap in r²SCAN+rVV10 is usually too narrow, so it needn't be nearer the real one than the gap without."], "values": {"electron_mass_mₑ": 0.3, "electron_density_of_states_mass_mₑ": 0.29, "effective_density_of_conduction_states_at_300_K_per_cm3": 3.9e+18, "conduction_bottom_at": "Γ", "distance_to_the_next_conduction_band_eV": 0.38, "hole_mass_mₑ": 0.69, "hole_masses_by_direction_mₑ": {"in the ab plane": 0.76, "along c": 0.57}, "hole_density_of_states_mass_mₑ": 1.3, "effective_density_of_valence_states_at_300_K_per_cm3": 3.9e+19, "valence_top_at": "Γ", "distance_to_the_next_valence_band_eV": 0.0}, "structure": {"cell": {"a": 9.197, "c": 22.575}, "sites": [["Tl", "9d", 0.5, 0, 0.5], ["Mg", "3a", 0, 0, 0], ["In", "9e", 0.5, 0, 0], ["Br", "6c", 0, 0, 0.2509], ["Br", "18h", 0.1396, 0.8604, 0.0692]], "relaxed_in": "r²SCAN+rVV10", "starting_structure": "a calculated one from the Alexandria database"}, "ground_state": {"method": "r²SCAN+rVV10", "program": "dft", "energy_above_hull_meV_per_atom": 73, "magnetic_order": "none"}, "notes_on_the_results": {"notes": ["Two bands meet at the valence top, to within 5 meV."]}, "run_times": {"this_property": ["r²SCAN+rVV10 single point with band energies, 6 runs (15 atoms, 16 k-points): from 6 s (bands at 16 k-points) to 42 s (bands at 256 k-points) on 16 vCPUs, summing to 2.2 min.", "BoltzTraP2, band interpolation and Boltzmann transport (15 atoms, 7 bands, 552 irreducible k-points): 7 s on 4 vCPUs (Intel Xeon).", "Together these used 36 vCPU-minutes."]}}